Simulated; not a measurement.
{"formula": "Mn2CrTe4", "space_group": "Imma", "property": "plasma frequency and Fermi velocity", "method": {"name": "r²SCAN+rVV10", "program": "The DFT code and BoltzTraP2 26.3.1", "known_error": "In our tests on 28 metals, its plasma frequencies missed the measured ones by 13% in the median and were mostly too high, most of all in the magnets Fe and FeSn, at 1.7 and 2.6 times the measured."}, "notes": ["BoltzTraP2 interpolated the bands from 677 irreducible k-points. The sums over the Fermi surface are at 300 K, without spin–orbit coupling. The plasma frequency is Drude's, unscreened. All electrons are taken to have one mean free path λ, which isn't calculated. Correlations that make electrons heavier are left out.", "These are the figures of the magnetic order that is given, and can change much with that order.", "The remaining notes are on the crystal's structure and ground state.", "r²SCAN+rVV10 can give a metal moments that are too large, or that the real one lacks, and can choose the wrong order."], "caution": "The crystal's structure or ground state is in some doubt; see the notes after the results.", "values": {"plasma_frequency_eV": 2.73, "rms_fermi_velocity_1e5_m_per_s": 4.61, "resistivity_times_mean_free_path_1e-16_ohm_m2": 33.3, "lowest_plasma_frequency_eV": 2.55, "highest_plasma_frequency_eV": 2.95, "resistivity_times_mean_free_path_along_best_axis_1e-16_ohm_m2": 28.5, "resistivity_times_mean_free_path_along_worst_axis_1e-16_ohm_m2": 38.8, "spin_polarisation_of_current_percent": 100}, "structure": {"cell": {"a": 7.969, "b": 8.003, "c": 11.215}, "sites": [["Mn", "4a", 0, 0, 0], ["Mn", "4c", 0.25, 0.25, 0.25], ["Cr", "4b", 0, 0, 0.5], ["Te", "8h", 0, 0.0097, 0.2512], ["Te", "8i", 0.2451, 0.25, 0.5007]], "relaxed_in": "r²SCAN+rVV10", "starting_structure": "a calculated one from the Alexandria database"}, "ground_state": {"method": "r²SCAN+rVV10", "program": "dft", "energy_above_hull_meV_per_atom": 53, "magnetic_order": "ferromagnetic"}, "notes_on_the_results": {"notes": ["The plasma frequency is 2.95 eV along c, 2.69 along b and 2.55 along a, with a root mean square of 2.73.", "The resistivity times λ is 28.5 × 10⁻¹⁶ Ω m² along c, 34.3 along b and 38.8 along a, with a harmonic mean of 33.3.", "The mean plasma frequency is 2.73 eV for the majority spin and 0.01 eV for the minority spin, which add in squares. In these sums the two spins have 0.34 and 0.00 states per eV and atom. With one relaxation time, the current's spin polarisation is 100%, in favour of the majority spin.", "The remaining notes are on the crystal's structure and ground state.", "Another structure of this formula, one built by analogy in space group C2/m, lies 24 meV per atom below the crystal."]}, "run_times": {"this_property": ["r²SCAN+rVV10 single point with band energies, 8 runs (14 atoms, 288 k-points, spin-polarised): from 44 s (bands at 38 k-points) to 3.0 min (bands at 339 k-points) on 16 vCPUs, summing to 12 min.", "BoltzTraP2, band interpolation and Boltzmann transport, 4 runs (14 atoms, 15 bands): from 3 s (38 irreducible k-points) to 6 s (677 irreducible k-points) on 4 vCPUs, summing to 18 s.", "Together these used 3.2 vCPU-hours."]}}